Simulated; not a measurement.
{"defect": "a vacancy of O", "place": "2.1 Å from the electrode's outer plane at interface 1", "stack": "amorphous Ta₂O₅ between TiN(001) electrodes", "series": ["A vacancy of O, in a stack of amorphous Ta₂O₅ between TiN(001) electrodes, by its depth", "A vacancy of O at the interface, for amorphous Ta₂O₅ between electrodes, by the electrode"], "model": "The clean cell has 270 atoms and an area of 116 Å², with sides of 10.8 and 10.8 Å. It repeats the electrode and the oxide with no vacuum, so it's a shorted capacitor with two interfaces, whose outer planes of metal are 18.3 Å apart. The electrode is 5 atomic planes of rock-salt TiN(001). It has r²SCAN's lattice. The oxide has its exact formula, with no further oxygen for the electrode. So thin a glass lies partly in layers along the electrodes. The learned potential PET-MAD melted the oxide and cooled it over 19 ps to its bulk's density, with springs that kept the electrode whole and the layers from mixing. r²SCAN took the lowest of 3 such stacks, tried 28 local disturbances on it (none of the last round lowered it by over 0.06 eV), and relaxed its atoms and period. It is one model, and a real interface has many structures. A barrier comes from a straight line through the oxide's inner potentials, extended towards the metal, though in a glass they can bend. ", "method": "Plane-wave PAW DFT, with waves that fade out about a cutoff of 510 eV and end at 561, a shifted 2×2×1 k-mesh and 0.2 eV of Gaussian smearing, extrapolated to none. The meta-GGA r²SCAN relaxed all the atoms. The screened hybrid HSE06, the meta-GGA LAK and the GGA PBEsol are single points on its structures. Each functional's last run had a search for lower electronic states, and a free spin unless a note says otherwise. A hybrid gives the oxide the widest gap of these, and is the least suited to the metal. The learned potential PET-MAD relaxed 8 starts at this site. r²SCAN relaxed 1 of the resulting forms. Before r²SCAN's lowest form was chosen, another learned potential relaxed 64 distortions of the best so far, which gave no new form to try. The lattice is the clean stack's. Every formation energy includes r²SCAN's step to a 4×4×1 mesh, which is +0.01 eV. The oxide's band edges are its bulk's in the same functional, lined up by the potential at its inner atoms. A glass's lie in the tails of its bands. The cell is neutral, so any charge on the defect comes from the electrodes, whose Fermi level sets it. Every value is for this cell's 8.6 × 10¹³ defects per cm², with no correction to a lone defect. Inside the oxide that density favours smaller charges, lowers a positive defect's levels and raises a negative one's. No value has vibrations or temperature.", "known_errors": "Against 10 measured barriers for electrons, in stacks with stoichiometric interfaces, HSE06 was 1.34 eV off on average (42% of their size), mostly too low. That failed our check, as it did no better between like cases than predicting no change. Against 8 measured barriers for electrons, in stacks with oxidised interfaces, HSE06 was 0.80 eV off on average (25% of their size), mostly too low. That failed our check, as it did no better between like cases than predicting no change. A defect's shift of the barrier had the measured sign in 9 of 9 cases in HSE06, as a median over sites, though 7 of those medians were under 0.1 eV. No formation energy or size of a shift was checked. Where this model's barriers differ from a real gate's, a defect inside the oxide can take another charge there, and its energy differs by about its charge times that. In r²SCAN, doubling the cell's area (at one k-point) lowered the formation energies of charged defects inside the oxide by 0.07 to 0.21 eV in HfO₂ (four cases, averaging 3.5% of their mean size) and by 0.4 to 0.5 eV in SiO₂ (three, 23%). It moved two in amorphous Al₂O₃ by −0.1 and +0.7 eV, the second of which had rebuilt the small cell's glass, and two at an interface by up to 0.06 eV. A harder search, from other random starts, agreed within 0.02 eV in 22 of 23 sampled cases, and lowered one O vacancy in a glass by 1.4 eV (23%). Both used only PET-MAD. Further starts from another learned potential lowered 5 of 50 cases by over 0.1 eV, by a median of 0.4 eV (19%) and up to 4.8, and the method says whether this case had those. No search annealed, so a lower form can still be missed, above all in a glass.", "notes": ["In LAK, r²SCAN and PBEsol the oxide's inner atoms hold a little charge at the Fermi level, in the tails of the electrode's states or in states of their own."], "conventions": "A formation energy exchanges atoms with O₂ molecules. Edges and peaks count from the Fermi level, and the near atoms' places from the defect, with z rising through the oxide from interface 1 to 2. The barrier runs from the Fermi level to the oxide's conduction edge. The bands' shift fades towards a far electrode because the two are shorted. The barrier's shift follows that of the bands back to the nearer interface, and a positive one raises the electrode's effective work function. A peak is one in the density of Kohn–Sham states on the oxide's atoms near the defect, between −5 and +2.8 eV, and isn't a charge transition level. An orbital of both spins that lay wholly on those atoms would count as two states. The energy of moving this site's O atom elsewhere is the vacancy's formation energy plus that of the O in its new place, in a separate cell with r²SCAN's structure, so the two don't interact. A negative scavenging energy means that the electrode's interior would take it. An O that is added at the interface often takes another's site and pushes that one along it or into the oxide, so its energy depends on this model's structure.", "the_site_in_the_clean_stack_in_r²SCAN": [{"atom": "O206", "bonds_angstrom": ["Ta 1.94", "Ta 2.02", "Ti 2.13"], "bader_charge": -1.28}], "formation_energy_eV": {"HSE06": 5.71, "LAK": 6.1, "r²SCAN": 6.01, "PBEsol": 5.65}, "scavenging_energies_eV": {"on an inner site of the electrode's N, which is pushed towards the interface or into it": {"HSE06": 6.59, "LAK": 6.65, "r²SCAN": 6.5, "PBEsol": 6.07}, "in a vacancy of N that the electrode already has": {"HSE06": 1.54, "LAK": 1.48, "r²SCAN": 1.29, "PBEsol": 1.27}}, "electron_barrier_of_the_clean_interface_eV": {"HSE06": 0.53, "LAK": 0.4, "r²SCAN": 0.38, "PBEsol": 0.34}, "shift_of_that_barrier_eV": {"HSE06": -0.16, "LAK": -0.15, "r²SCAN": -0.16, "PBEsol": -0.15}, "agreement_of_the_functionals": {"formation_energy": "the same sign in all, with a spread of 0.45 eV, or 8% of its mean size", "shift_of_the_barrier": "the same sign in all, with a spread of 0.01 eV, or 6% of its mean size"}, "relaxed_structure": {"r²SCAN": {"bonds_angstrom": {"Ta228": {"O164": 1.84, "O220": 2.0, "O239": 2.08, "O192": 2.11, "O170": 2.23, "O214": 2.24}, "Ta226": {"O192": 1.96, "O199": 1.98, "N107": 2.09, "O222": 2.1, "O229": 2.1}, "Ti118": {"N114": 2.06, "N84": 2.06, "N108": 2.1, "N113": 2.13, "N107": 2.17}}, "distances_across_the_vacancy_angstrom": {"Ta226–Ti118": {"now": 2.98, "clean": 3.14}, "Ta228–Ti118": {"now": 3.5, "clean": 3.52}, "Ta228–Ta226": {"now": 3.42, "clean": 3.71}}, "new_bonds_between_host_atoms_angstrom": {"O192–Ta228": 2.11}, "largest_move_of_a_host_atom_angstrom": {"within 5 Å": 1.12, "beyond": 0.23}, "near_atoms_angstrom": {"O192": [0.65, -0.06, 1.6], "Ta228": [-1.4, 0.07, 1.13], "Ta226": [1.85, 0.38, 0.11], "Ti118": [-0.09, -0.02, -2.12], "O164": [-2.35, 1.07, -0.09], "O214": [-1.85, -1.91, 0.19], "O229": [2.29, -1.67, 0.09], "N107": [2.04, 0.35, -1.97], "O220": [-1.1, 1.89, 1.91], "O199": [1.7, 2.35, 0.11], "N108": [-0.45, 2.04, -2.1], "N113": [0.39, -2.1, -2.06], "N114": [-2.1, -0.45, -2.2], "O170": [-1.1, -0.59, 3.23], "Ti110": [1.64, 2.43, -2.01], "Ti119": [-2.52, 1.62, -1.95], "Ti125": [-1.59, -2.45, -2.1], "O239": [-3.23, -0.43, 1.99], "O222": [3.94, 0.49, 0.17], "N84": [-0.03, -0.02, -4.18]}}}, "electrons": {"HSE06": {"oxide_edges_nearest_the_defect_in_the_clean_stack_eV": {"valence": -4.25, "conduction": 0.53}, "those_edges_as_the_layer_of_defects_shifts_them_eV": {"valence": -4.32, "conduction": 0.46}, "peaks_that_it_adds_in_that_gap": [{"eV": -3.83, "state": "filled", "states_on_the_near_atoms": 0.4, "mostly_on": ["O164", "O220"]}, {"eV": -1.49, "state": "filled", "states_on_the_near_atoms": 0.8, "mostly_on": ["Ta226", "Ta228"]}], "bader_electrons_gained_by_the_electrode": 0.18, "bader_charges": {"Ta228": 2.79, "Ta226": 2.29, "Ti118": 1.76}, "their_changes_from_the_clean_stack": {"Ta228": -0.28, "Ta226": -0.61, "Ti118": -0.18}, "spin_on_the_near_atoms_muB": 0.0, "shift_of_the_oxide's_bands_eV_by_distance_from_that_interface": {"5 Å": -0.07, "7 Å": -0.1, "9 Å": -0.09, "12 Å": -0.05, "14 Å": -0.02}}, "LAK": {"oxide_edges_nearest_the_defect_in_the_clean_stack_eV": {"valence": -3.52, "conduction": 0.4}, "those_edges_as_the_layer_of_defects_shifts_them_eV": {"valence": -3.58, "conduction": 0.33}, "peaks_that_it_adds_in_that_gap": [{"eV": -3.19, "state": "filled", "states_on_the_near_atoms": 0.4, "mostly_on": ["O164", "O220"]}, {"eV": -1.21, "state": "filled", "states_on_the_near_atoms": 0.8, "mostly_on": ["Ta226", "Ta228"]}], "bader_electrons_gained_by_the_electrode": 0.17, "bader_charges": {"Ta228": 2.79, "Ta226": 2.29, "Ti118": 1.79}, "their_changes_from_the_clean_stack": {"Ta228": -0.29, "Ta226": -0.65, "Ti118": -0.17}, "spin_on_the_near_atoms_muB": 0.02, "shift_of_the_oxide's_bands_eV_by_distance_from_that_interface": {"5 Å": -0.07, "7 Å": -0.09, "9 Å": -0.09, "12 Å": -0.04, "14 Å": -0.02}}, "r²SCAN": {"oxide_edges_nearest_the_defect_in_the_clean_stack_eV": {"valence": -3.34, "conduction": 0.38}, "those_edges_as_the_layer_of_defects_shifts_them_eV": {"valence": -3.41, "conduction": 0.31}, "peaks_that_it_adds_in_that_gap": [{"eV": -3.03, "state": "filled", "states_on_the_near_atoms": 0.4, "mostly_on": ["O164", "O220"]}, {"eV": -1.08, "state": "filled", "states_on_the_near_atoms": 0.7, "mostly_on": ["Ta226", "Ta228"]}], "bader_electrons_gained_by_the_electrode": 0.18, "bader_charges": {"Ta228": 2.71, "Ta226": 2.25, "Ti118": 1.72}, "their_changes_from_the_clean_stack": {"Ta228": -0.29, "Ta226": -0.59, "Ti118": -0.18}, "spin_on_the_near_atoms_muB": 0.0, "shift_of_the_oxide's_bands_eV_by_distance_from_that_interface": {"5 Å": -0.07, "7 Å": -0.1, "9 Å": -0.08, "12 Å": -0.04, "14 Å": -0.02}}, "PBEsol": {"oxide_edges_nearest_the_defect_in_the_clean_stack_eV": {"valence": -2.92, "conduction": 0.34}, "those_edges_as_the_layer_of_defects_shifts_them_eV": {"valence": -2.99, "conduction": 0.27}, "peaks_that_it_adds_in_that_gap": [{"eV": -0.87, "state": "filled", "states_on_the_near_atoms": 0.6, "mostly_on": ["Ta226", "Ta228"]}], "bader_electrons_gained_by_the_electrode": 0.2, "bader_charges": {"Ta228": 2.58, "Ta226": 2.17, "Ti118": 1.61}, "their_changes_from_the_clean_stack": {"Ta228": -0.27, "Ta226": -0.53, "Ti118": -0.18}, "spin_on_the_near_atoms_muB": 0.0, "shift_of_the_oxide's_bands_eV_by_distance_from_that_interface": {"5 Å": -0.07, "7 Å": -0.09, "9 Å": -0.08, "12 Å": -0.04, "14 Å": -0.02}}}, "run_times": ["search of the defect's forms with the learned potential PET-MAD, 5 runs (269 to 271 atoms): 127 to 687 s each on 16 vCPUs (Intel Xeon).", "relaxation with r²SCAN, 18 runs (269 to 271 atoms): 133 to 3,360 s each on 16 vCPUs (AMD EPYC, AMD EPYC 9755, Intel Xeon, Intel Xeon 6975P-C, Intel Xeon Platinum 8259CL).", "single point with r²SCAN, 12 runs (269 to 271 atoms): 274 to 1,980 s each on 32 vCPUs (AMD EPYC, AMD EPYC 9755, Intel Xeon).", "relaxations with a learned potential, and not DFT, 5 runs (269 to 271 atoms): 8 to 16 s each on one shared H100.", "single point with HSE06 (270 atoms): 236 s on one H200.", "single point with HSE06, 5 runs (269 to 271 atoms): 221 to 386 s each on one H100.", "single point with LAK, 6 runs (269 to 271 atoms): 605 to 3,968 s each on 32 vCPUs (AMD EPYC, AMD EPYC 9755, Intel Xeon).", "single point with PBEsol, 6 runs (269 to 271 atoms): 385 to 1,774 s each on 32 vCPUs (AMD EPYC, Intel Xeon).", "survey of an interstitial's places with the learned potential PET-MAD, 2 runs (271 atoms): 80 to 199 s each on 16 vCPUs (Intel Xeon).", "run in the DFT code that needed a larger machine, 3 runs (269 to 271 atoms): 3,814 to 6,436 s each on 60 vCPUs (AMD EPYC, Intel Xeon)."]}